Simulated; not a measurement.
{"formula": "K2MnInBr6", "space_group": "P-1", "property": "Bader charges", "method": {"name": "r²SCAN+U+rVV10 (U = 1.7 eV on Mn), with Bader's analysis of the density", "program": "our DFT code", "known_error": "In our tests on over 100 crystals, our DFT code's and VASP's mean charges of an element differed by 0.01 e in the median, and by about 0.3 e at most, in perchlorates, where our DFT code's match a calculation with all the electrons."}, "notes": ["Sites are numbered by element in the order of the structure's list, and are given only where an element's atoms differ by 0.05 e or more.", "A Bader charge is not an oxidation state: in a salt it's usually smaller, and in an alloy it also counts how the atoms share the space.", "Our own script averages the atoms' charges, and gives any maximum of the density on a bond between two like atoms of a non-metal or metalloid to those atoms.", "The remaining notes are on the crystal's structure and ground state.", "In our tests on five chlorides and bromides, the gap in r²SCAN with a U was up to 1.5 eV too narrow.", "r²SCAN+U+rVV10 can choose the wrong magnetic order, or give one to a crystal that really has none."], "caution": "The crystal's structure or ground state is in some doubt; see the notes after the results.", "structure": {"cell": {"a": 7.283, "b": 13.201, "c": 13.461, "alpha": 74.01, "beta": 89.45, "gamma": 88.53}, "sites": [["K", "2i", 0.0133, 0.164, 0.5793], ["K", "2i", 0.0377, 0.677, 0.0726], ["K", "2i", 0.4552, 0.4045, 0.3249], ["K", "2i", 0.4604, 0.9339, 0.8406], ["Mn", "2i", 0.0132, 0.7405, 0.7534], ["Mn", "2i", 0.458, 0.2557, 0.7463], ["In", "1a", 0, 0, 0], ["In", "1e", 0.5, 0.5, 0], ["In", "1f", 0.5, 0, 0.5], ["In", "1g", 0, 0.5, 0.5], ["Br", "2i", 0.1063, 0.1374, 0.1406], ["Br", "2i", 0.1105, 0.6374, 0.6078], ["Br", "2i", 0.1488, 0.4241, 0.1387], ["Br", "2i", 0.1718, 0.1443, 0.8], ["Br", "2i", 0.1851, 0.6181, 0.3361], ["Br", "2i", 0.2006, 0.9289, 0.6115], ["Br", "2i", 0.2968, 0.1652, 0.3834], ["Br", "2i", 0.3072, 0.3788, 0.5586], ["Br", "2i", 0.3249, 0.703, 0.8452], ["Br", "2i", 0.3462, 0.8538, 0.0979], ["Br", "2i", 0.3617, 0.3989, 0.8304], ["Br", "2i", 0.4162, 0.8801, 0.3701]], "relaxed_in": "r²SCAN+U+rVV10 (U = 1.7 eV on Mn)", "starting_structure": "a calculated one from the Alexandria database"}, "values": {"mean_charges_e": {"K": 0.85, "Mn": 1.34, "In": 1.13, "Br": -0.7}, "charges_of_unlike_sites_e": {"In1": 0.73, "In2": 0.73, "In3": 1.52, "In4": 1.52, "Br1": -0.73, "Br2": -0.67, "Br3": -0.74, "Br4": -0.73, "Br5": -0.65, "Br6": -0.65, "Br7": -0.67, "Br8": -0.65, "Br9": -0.73, "Br10": -0.74, "Br11": -0.72, "Br12": -0.67}, "mean_basin_volumes_Å3": {"K": 21.7, "Mn": 13.0, "In": 22.3, "Br": 38.6}}, "ground_state": {"method": "r²SCAN+U+rVV10", "program": "our DFT code", "energy_above_hull_meV_per_atom": 59, "magnetic_order": "antiferromagnetic", "kind_of_order_is_decided_in_this_method": false}, "notes_on_the_results": {"notes": ["The remaining notes are on the crystal's structure and ground state.", "The crystal's relaxation began in space group P2_1/c with 20 atoms in the primitive cell, and didn't keep that symmetry.", "Against the structure on which the magnetic orders were first compared, the lowest one's relaxation strains the crystal by up to 3.2% and shifts atoms by up to 0.52 Å."]}, "run_times": {"this_property": ["Our DFT code, r²SCAN+U+rVV10 single point with Bader charges (80 atoms, 24 k-points, spin-polarised): 6.4 min on 32 vCPUs (Intel Xeon)."]}}